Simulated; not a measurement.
{"material": "amorphous SiO₂/largely crystalline HfO₂ with an oxide layer of 75% Ag and 25% C", "family": "dipole layers between amorphous silica and largely crystalline hafnia", "design": {"dopant": "C", "codopant": "Ag", "share": 75}, "added_cations_1e14_per_cm2": {"Ag": 5.44, "C": 1.81}, "method": "Learned potentials made this structure. NEP89 quenched the two films, and PET-MAD relaxed them, and then, with every mass set to 25 u, melted the middle of the stack at 5000 K, held it at 3200 K for 4.5 ps, cooled it to 1400 K in 9 ps and then to 100 K, and relaxed it. r²SCAN at 500 eV (PAW, Γ point, dipole correction) then relaxed it for up to 12 steps, towards 0.12 eV/Å. Atoms tagged 0 stayed where the potentials put them, and those tagged 2 moved as one body. The undoped stacks' and crystalline oxides' values were calculated beforehand in the DFT code, with the same PAW files. A threshold shift is the vacuum step of a blank, which is the same stack with a layer of HfO₂, less this stack's. In trials with C alone, no chain of bonds joined the silica to the hafnia in 12 of 16 cells. The shift of such a cell is that of two separate faces with the oxide between them, and not of a bonded gate stack. About half of the carbon was free CO₂.", "check_against_measurements": "This method missed its check: for six elements, differences between mean shifts were 0.32 V off, where 0.25 was allowed and predicting no change gives 0.44. That supports a large change's direction, and not its size. The other quantities are unchecked. No measured shift was compared for Ag. No measured shift was compared for C.", "limits": "There is no silicon channel, gate metal or fixed charge, and the layer was put at the interface by hand. The potentials have no explicit long-range electrostatics. PET-MAD's energies favour large dipoles more than r²SCAN's do, so it probably exaggerates differences between layers. The slab's free faces can set its gap. The melt's height is fixed by an assumed volume for each oxide, which the added thickness mostly repeats.", "note": "This is one small glass. Its step scatters from glass to glass by 0.6 to 1.2 V, depending on the layer, so only the mean of many is a prediction. A state's shares are as the DFT code divides it among the atoms, and another division would give other shares.", "zero_of_the_shifts": "The blank only adds HfO₂ to HfO₂, which should shift nothing, yet its vacuum step lies 0.26 ± 0.05 V from that of the stack with no layer, for an unknown cause. So the zero of these shifts is unsure by about that much, and those from the blank were mostly more negative than the measured ones.", "threshold_shift_of_all_cells_V": {"mean": -0.906, "standard_error": 0.093, "cells": 125, "mean_from_the_stack_with_no_layer": -0.631}, "r2SCAN": {"vacuum_step_hafnia_less_silica_eV": 1.999, "slab_gap_eV": 0.636, "highest_filled_state_shares": {"Si": 0.0, "O": 0.44, "Hf": 0.03, "Ag": 0.52, "C": 0.0}, "lowest_empty_state_shares": {"Si": 0.09, "O": 0.48, "Hf": 0.0, "Ag": 0.43, "C": 0.0}, "threshold_shift_V": -3.615, "largest_force_left_eV_per_angstrom": 0.83, "dopants": {"Ag": {"effective_coordination_number": 3.31, "oxygen_bond_angstrom": 2.267, "share_of_its_oxygens_on_Si": 0.29, "share_of_its_oxygens_on_Hf": 0.65}, "C": {"effective_coordination_number": 2.48, "oxygen_bond_angstrom": 1.223, "share_of_its_oxygens_on_Si": 0.0, "share_of_its_oxygens_on_Hf": 0.4}}, "Si_O_Si_bridges": 47, "oxygens_on_one_Si": 2, "O_O_bonds": 0}, "structure_from_the_learned_potentials": {"cell_angstrom": [10.5, 10.5, 29.0], "elements": "Si O Si O O O O O O Si O O O O Si Si O Si O Si O O O O Si O Si Si O O Si O O Si Si Si O O O Si O Si O O O Si Si Si Si O O O O O O O O O O O Si Si O O Si O O Si O O O O Hf O O O O O O O O O O O Hf Hf Hf O Hf O O O O O Hf Hf O O Hf O Hf O O O Hf O O O O Hf Hf O O Hf O O O O Hf Hf O O Hf Hf O O Hf O O Hf O O O Hf Hf O O O Hf O Hf O Hf O O Ag C Ag O O C Ag O Ag Ag Ag O O O", "tags": "111010101100101011100001100001100000100110101101111001101110001000011100111121222112111212221112212122221211222122212111211211122111122112212222111111111111111", "positions_angstrom": [[5.23, 9.439, 11.413], [10.247, 0.938, 10.212], [2.512, 8.841, 11.483], [9.895, 1.526, 6.21], [6.013, 2.406, 12.238], [2.95, 8.216, 5.487], [3.987, 8.733, 12.2], [3.954, 6.67, 8.912], [8.436, 1.623, 12.025], [9.815, 0.884, 11.798], [7.539, 0.433, 5.441], [5.524, 9.154, 5.412], [1.547, 7.569, 11.763], [8.316, 4.594, 7.853], [8.006, 9.351, 11.312], [4.426, 3.384, 8.735], [3.398, 1.938, 12.554], [7.263, 4.338, 9.097], [1.903, 2.171, 10.558], [0.412, 2.685, 6.752], [1.203, 8.597, 7.399], [1.874, 0.763, 8.377], [1.94, 2.366, 6.336], [7.39, 5.641, 10.103], [8.273, 6.443, 11.279], [10.326, 4.081, 6.188], [7.068, 9.426, 5.883], [8.041, 10.284, 8.482], [0.317, 2.795, 8.381], [5.392, 8.549, 10.04], [1.97, 1.4, 12.005], [9.375, 7.399, 7.433], [2.1, 6.208, 6.982], [9.219, 7.242, 5.815], [4.06, 9.236, 6.142], [2.875, 1.327, 7.187], [0.5, 1.58, 12.682], [3.12, 4.274, 8.407], [8.546, 5.795, 5.49], [7.492, 2.89, 11.78], [6.635, 9.368, 12.223], [1.636, 7.568, 6.209], [8.183, 7.929, 10.591], [5.764, 4.244, 8.382], [7.529, 3.147, 10.149], [4.67, 1.96, 11.518], [8.265, 1.59, 6.318], [4.087, 8.259, 9.121], [0.632, 6.852, 10.603], [4.484, 2.989, 10.29], [7.63, 10.281, 10.017], [0.289, 7.352, 5.282], [3.415, 0.221, 6.143], [9.863, 6.038, 11.206], [2.802, 8.842, 9.877], [9.588, 9.929, 8.146], [7.983, 4.046, 12.763], [4.823, 0.432, 10.972], [9.356, 9.824, 12.063], [7.849, 1.303, 7.897], [10.303, 8.498, 8.196], [2.657, 5.803, 8.456], [1.521, 5.931, 9.612], [7.112, 9.356, 7.515], [8.732, 4.411, 6.309], [4.313, 8.902, 7.693], [8.168, 8.371, 5.281], [0.93, 1.662, 9.37], [1.939, 10.275, 11.865], [0.082, 8.079, 9.703], [4.19, 2.051, 7.833], [7.878, 3.098, 5.816], [8.658, 1.648, 16.958], [4.202, 0.387, 20.192], [7.67, 6.7, 12.719], [2.264, 0.751, 17.38], [0.732, 4.227, 23.718], [7.299, 5.607, 15.521], [4.234, 4.227, 23.718], [0.733, 9.476, 23.719], [9.485, 1.818, 21.709], [5.554, 4.438, 17.495], [6.682, 1.478, 17.446], [7.734, 9.475, 23.718], [5.96, 0.808, 19.322], [7.908, 3.743, 14.799], [2.157, 7.317, 19.502], [4.235, 9.476, 23.718], [6.679, 7.125, 14.435], [5.984, 9.793, 21.899], [5.982, 1.82, 21.709], [9.485, 9.793, 21.898], [2.184, 6.643, 17.678], [6.043, 9.503, 18.537], [7.587, 8.544, 17.475], [2.483, 8.325, 23.289], [4.23, 7.036, 23.656], [3.289, 2.266, 16.074], [9.485, 3.076, 23.291], [0.888, 0.39, 20.106], [4.234, 5.661, 22.188], [7.736, 4.226, 23.719], [7.736, 7.034, 23.659], [4.235, 1.786, 23.665], [5.191, 2.718, 16.712], [2.484, 4.545, 21.9], [0.423, 8.426, 19.318], [8.299, 8.559, 19.539], [9.485, 4.54, 21.896], [5.984, 3.076, 23.292], [9.485, 8.325, 23.29], [7.821, 0.592, 20.088], [0.734, 7.034, 23.662], [4.236, 0.414, 22.193], [2.478, 7.071, 21.705], [9.823, 1.674, 18.494], [0.735, 1.785, 23.664], [1.963, 3.11, 19.247], [5.378, 7.735, 19.686], [9.601, 10.272, 19.37], [2.486, 1.823, 21.71], [4.183, 6.123, 20.061], [9.487, 6.939, 19.547], [2.484, 3.078, 23.293], [0.672, 5.857, 20.069], [3.674, 8.56, 19.393], [2.545, 1.312, 19.372], [5.985, 4.543, 21.9], [5.985, 7.069, 21.707], [7.345, 5.303, 17.806], [8.9, 10.093, 17.422], [7.359, 8.565, 15.509], [7.892, 5.564, 19.818], [7.735, 0.411, 22.191], [0.734, 5.663, 22.189], [8.298, 3.714, 17.017], [9.05, 2.152, 15.103], [7.734, 1.784, 23.661], [0.736, 0.413, 22.192], [6.214, 2.906, 15.012], [7.736, 5.66, 22.189], [9.487, 7.068, 21.707], [5.984, 8.326, 23.288], [2.485, 9.797, 21.901], [4.486, 2.065, 18.53], [2.062, 4.579, 17.801], [4.004, 5.163, 12.88], [6.922, 7.225, 8.447], [2.475, 0.4, 15.189], [4.778, 7.385, 14.623], [2.667, 1.108, 16.209], [4.252, 4.023, 19.578], [6.161, 7.031, 17.994], [3.624, 6.816, 16.253], [10.272, 3.405, 19.845], [3.671, 9.191, 14.897], [5.157, 5.275, 12.783], [2.858, 5.032, 12.946], [8.79, 6.818, 17.613]]}, "structure_after_r2SCAN": {"cell_angstrom": [10.5, 10.5, 29.0], "elements": "Si O Si O O O O O O Si O O O O Si Si O Si O Si O O O O Si O Si Si O O Si O O Si Si Si O O O Si O Si O O O Si Si Si Si O O O O O O O O O O O Si Si O O Si O O Si O O O O Hf O O O O O O O O O O O Hf Hf Hf O Hf O O O O O Hf Hf O O Hf O Hf O O O Hf O O O O Hf Hf O O Hf O O O O Hf Hf O O Hf Hf O O Hf O O Hf O O O Hf Hf O O O Hf O Hf O Hf O O Ag C Ag O O C Ag O Ag Ag Ag O O O", "tags": "111010101100101011100001100001100000100110101101111001101110001000011100111121222112111212221112212122221211222122212111211211122111122112212222111111111111111", "positions_angstrom": [[5.238, 9.44, 11.458], [10.231, 0.948, 10.209], [2.528, 8.855, 11.508], [9.895, 1.526, 6.21], [6.011, 2.534, 12.228], [2.95, 8.216, 5.487], [3.992, 8.729, 12.221], [3.954, 6.67, 8.912], [8.393, 1.592, 12.009], [9.797, 0.885, 11.807], [7.539, 0.433, 5.441], [5.524, 9.154, 5.412], [1.546, 7.591, 11.761], [8.316, 4.594, 7.853], [8.014, 9.318, 11.313], [4.426, 3.384, 8.735], [3.386, 1.982, 12.547], [7.265, 4.325, 9.101], [1.892, 2.188, 10.551], [0.412, 2.685, 6.752], [1.203, 8.597, 7.399], [1.874, 0.763, 8.377], [1.94, 2.366, 6.336], [7.417, 5.629, 10.082], [8.287, 6.404, 11.287], [10.326, 4.081, 6.188], [7.068, 9.426, 5.883], [8.041, 10.284, 8.482], [0.317, 2.795, 8.381], [5.382, 8.584, 10.046], [1.97, 1.418, 12.003], [9.375, 7.399, 7.433], [2.1, 6.208, 6.982], [9.219, 7.242, 5.815], [4.06, 9.236, 6.142], [2.875, 1.327, 7.187], [0.494, 1.582, 12.663], [3.12, 4.274, 8.407], [8.546, 5.795, 5.49], [7.519, 2.918, 11.776], [6.656, 9.341, 12.225], [1.636, 7.568, 6.209], [8.196, 7.9, 10.576], [5.764, 4.244, 8.382], [7.537, 3.121, 10.122], [4.685, 1.992, 11.552], [8.265, 1.59, 6.318], [4.085, 8.264, 9.136], [0.642, 6.865, 10.608], [4.467, 2.948, 10.268], [7.636, 10.249, 10.009], [0.289, 7.352, 5.282], [3.415, 0.221, 6.143], [9.885, 6.034, 11.187], [2.803, 8.845, 9.889], [9.588, 9.929, 8.146], [8.122, 4.09, 12.659], [4.872, 0.452, 11.048], [9.368, 9.814, 12.041], [7.849, 1.303, 7.897], [10.303, 8.498, 8.196], [2.657, 5.803, 8.456], [1.527, 5.941, 9.608], [7.112, 9.356, 7.515], [8.732, 4.411, 6.309], [4.313, 8.902, 7.693], [8.168, 8.371, 5.281], [0.923, 1.66, 9.38], [1.958, 10.299, 11.837], [0.092, 8.086, 9.695], [4.19, 2.051, 7.833], [7.878, 3.098, 5.816], [8.917, 1.594, 16.859], [4.447, 0.417, 20.093], [7.666, 6.703, 12.694], [2.705, 0.445, 17.406], [0.966, 4.238, 23.626], [7.627, 5.621, 15.467], [4.467, 4.238, 23.626], [0.967, 9.487, 23.626], [9.719, 1.829, 21.616], [5.827, 4.43, 17.257], [6.934, 1.444, 17.372], [7.967, 9.486, 23.625], [6.2, 0.864, 19.289], [8.191, 3.743, 14.787], [2.381, 7.375, 19.382], [4.468, 9.487, 23.626], [6.753, 7.053, 14.466], [6.218, 9.804, 21.806], [6.216, 1.831, 21.617], [9.718, 9.804, 21.805], [2.394, 6.791, 17.524], [6.267, 9.53, 18.51], [7.753, 8.57, 17.432], [2.716, 8.336, 23.197], [4.464, 7.046, 23.564], [3.763, 1.737, 15.908], [9.718, 3.087, 23.199], [1.118, 0.393, 20.015], [4.468, 5.672, 22.096], [7.97, 4.237, 23.627], [7.97, 7.045, 23.566], [4.469, 1.797, 23.573], [5.463, 2.614, 16.618], [2.717, 4.556, 21.808], [0.617, 8.447, 19.208], [8.495, 8.552, 19.472], [9.718, 4.551, 21.804], [6.218, 3.086, 23.2], [9.718, 8.336, 23.197], [8.065, 0.604, 19.996], [0.968, 7.045, 23.57], [4.469, 0.425, 22.1], [2.712, 7.082, 21.612], [10.077, 1.63, 18.371], [0.968, 1.796, 23.572], [2.086, 3.015, 18.853], [5.602, 7.784, 19.642], [9.836, 10.259, 19.29], [2.719, 1.834, 21.618], [4.403, 6.158, 19.964], [9.713, 6.953, 19.471], [2.718, 3.088, 23.201], [0.911, 5.888, 19.97], [3.904, 8.597, 19.33], [2.764, 1.318, 19.304], [6.219, 4.554, 21.808], [6.218, 7.08, 21.614], [7.614, 5.31, 17.723], [9.115, 10.052, 17.311], [7.244, 8.592, 15.506], [8.148, 5.53, 19.707], [7.969, 0.422, 22.099], [0.967, 5.674, 22.096], [8.527, 3.676, 16.935], [9.35, 2.161, 15.007], [7.968, 1.795, 23.568], [0.969, 0.424, 22.1], [6.524, 2.867, 14.916], [7.97, 5.671, 22.097], [9.721, 7.079, 21.614], [6.218, 8.337, 23.196], [2.719, 9.808, 21.809], [4.766, 2.175, 18.488], [2.005, 4.741, 17.762], [3.854, 5.351, 12.456], [6.892, 7.256, 8.533], [2.809, -0.148, 15.262], [4.884, 6.81, 14.532], [3.08, 0.65, 16.196], [4.3, 4.144, 19.328], [6.369, 7.006, 17.961], [4.253, 6.012, 16.647], [10.448, 3.395, 19.764], [3.65, 8.393, 15.24], [4.876, 5.532, 11.936], [2.807, 5.128, 12.912], [8.99, 6.852, 17.52]]}, "run_times": ["melt and quench of 2 cells with the learned potential PET-MAD, 64 runs (159 atoms): 2,135 to 7,452 s each on 4 vCPUs (AMD EPYC, Intel Xeon).", "r²SCAN relaxation, 126 runs (159 atoms): 114 to 886 s each on 16 vCPUs (AMD EPYC, Intel Xeon).", "HSE06 single point, 4 runs (159 atoms): 567 to 666 s each on 16 vCPUs (AMD EPYC, Intel Xeon)."]}